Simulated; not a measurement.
{"formula": "Pt2SnS6", "space_group": "C2/m", "property": "point defect", "of": {"defect": "interstitial Sn"}, "method": {"name": "HSE06 supercell at one k-point, with the atoms held where r²SCAN+rVV10 left them after a search in PBEsol, and corrected for its size", "program": "VASP 6.6.1, with our DFT code for the band gap and the permittivities, and pydefect 0.10.1 for the correction"}, "notes": ["Charges from +4 to −2 were calculated, in a supercell of 54 atoms whose images lie 10.7 Å apart. There, at one mean-value k-point, away from Γ, VASP relaxed 27 defect structures with PBEsol, and then, with r²SCAN+rVV10, the best at each charge that the defect held. A relaxation stops, often at its first step in the second functional, once it is predicted to gain under 4 meV more in the first or 8 meV in the second, and that gain is counted. One that runs out of steps may have up to 50 meV left. The size correction (after Kumagai and Oba) uses a static permittivity of 6.4 to 16.0 by axis.", "Each charge's spin was chosen at a k-point that splits degenerate levels, and in PBEsol unless another came close there, so a higher one may be the true one. Only its likeliest places were calculated, so a lower one may have been missed. Only the nearest neighbours are listed, so longer bonds may be left out.", "The remaining notes are on the crystal's structure and ground state.", "The gap in r²SCAN+rVV10 is typically 20 to 30% too narrow, by our tests."], "caution": "Some of these results are doubtful; see the notes after them.", "structure": {"cell": {"a": 11.417, "b": 3.579, "c": 9.937, "beta": 113.78}, "sites": [["Pt", "4i", 0.3312, 0, 0.6641], ["Sn", "2a", 0, 0, 0], ["S", "4i", 0.0165, 0, 0.2647], ["S", "4i", 0.3206, 0, 0.42], ["S", "4i", 0.3257, 0, 0.9016]], "relaxed_in": "r²SCAN+rVV10", "starting_structure": "a calculated one from the Alexandria database"}, "values": {"host_band_gap_eV": 1.93, "stable_charges": [2, 0], "further_charges_may_be_stable": true, "transition_levels": [{"charges": "+2/0", "above_valence_band_eV": 1.46, "below_conduction_band_eV": 0.47}]}, "ground_state": {"method": "r²SCAN+rVV10", "program": "our DFT code", "energy_above_hull_meV_per_atom": 0, "magnetic_order": "none"}, "notes_on_the_results": {"notes": ["VASP then ran HSE06 on six of the defect's structures and on the perfect cell, with the atoms held. Those are the states that were stable in r²SCAN or might become so, and the hybrid hasn't tested any other charge. The valence-band top is the perfect cell's highest level, moved by r²SCAN's step from its k-point to the true top, and the gap of 1.9 eV is HSE06's by our DFT code. These values leave out spin–orbit coupling, which widens the ground state's gap by 0.02 eV.", "A carrier is widely spread in the hybrid. In so small a cell its exchange with itself and the size correction then make its level too deep, so that isn't settled.", "A charge of +3 isn't counted, since its last carriers are probably the band's own, which only so small a cell holds near the defect.", "As the Fermi level rises through the gap, the defect's charge seems to go from +3 to +2, then 0. (+3/+2) isn't settled, and came out 0.14 eV above the valence-band top and 1.79 eV below the conduction-band bottom. (+2/0) lies 1.46 eV above the valence-band top and 0.47 eV below the conduction-band bottom. It takes more than one electron at once, but there the charge +1 lies 0.09 eV higher, so near that a negative U isn't shown. No negative state was found to be stable in the gap.", "Counting from the valence-band top, the study from r²SCAN+rVV10's energies, in the same gap, has (+2/0) at 1.43 eV.", "At a charge of +2, it has 6 S at 2.60 to 2.73 Å. At a charge of +3, with one unpaired electron and 39% of the atoms' spin on one Sn and one S, it has 6 S at 2.55 to 2.72 Å. At a charge of 0, it has 5 S at 2.46 to 2.97 Å and 1 Pt at 2.73 Å, and one S atom has moved 1.0 Å off its site.", "At a charge of +3 a carrier has a wide orbital, which in so small a cell gains up to 0.12 eV too much by exchange with itself, so it may be bound that much less.", "At a charge of −2, r²SCAN+rVV10's own state would be stable. It is left out, since this method can't put a further electron's energy on the same footing as the trapped first one's, so the defect may well turn negative. That near the valence-band top, and at so high a charge, (+3/+2) may not lie in the gap at all, given the error of the correction for the cell's size."], "on_the_method": {"known_error": "This sort of defect wasn't checked systematically, but donors' levels deeper than 0.1 eV were 0.3 eV from measured ones on average, and anion vacancies' 0.5 eV."}}, "run_times": {"this_property": ["Our DFT code, r²SCAN single point, 2 runs (9 atoms): 9 s (54 k-points) and 17 s (240 k-points) on 4 vCPUs (AMD EPYC).", "Our DFT code, r²SCAN single point with band energies, 4 runs (9 atoms, 54 k-points): from 10 s (bands at 15 k-points) to 17 s (bands at 103 k-points) on 4 vCPUs (AMD EPYC), summing to 50 s.", "Our DFT code, HSE06 single point with band energies (9 atoms, 120 k-points, bands at 8 k-points): 2.9 min on 16 vCPUs (Intel Xeon).", "Our DFT code, r²SCAN single point with band energies (9 atoms, 135 k-points, bands at 4 k-points): 14 s on 4 vCPUs (Intel Xeon).", "Our DFT code, r²SCAN DFPT Γ-point phonons, permittivity and Born charges with their ground state (9 atoms, 120 k-points, further k-points of its own for the field's response): 1.8 min on 16 vCPUs (Intel Xeon).", "pydefect, finite-size charge corrections, 39 runs: 2 to 7 s each on 4 vCPUs (Intel Xeon), summing to 1.8 min.", "Its runs, timed or not, include those on the perfect crystal, and the semilocal search for the defect's structures."]}}